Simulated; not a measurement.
{"formula": "Mn2Ni4GaAl", "space_group": "P4/mmm", "property": "magnetic ground state among collinear orders", "method": {"name": "r²SCAN", "program": "dft", "known_error": "On metals of V to Ni other than oxides and halides in our tests, it told rightly whether a magnet has a net moment or is an antiferromagnet in 82 of 96, made strong magnets' net moments 14% too large on average, and gave moments to 13 of 22 that have no magnetic order. Its competing phases and elements may have used one too. Put on one zero, their energies agreed within 0.13 meV per atom in nine of ten, but about one magnetic run in fifty ended in another state."}, "notes": ["The moments are spins alone, and a site's is that within a sphere whose radius is about 0.4 of its atom's shortest bond.", "A label such as Mn1 counts that element's sites, in the structure's order.", "Moments that are too large can reverse the polarisation's sign, as they do in iron.", "In our tests r²SCAN made most magnetic metals' net moments too large, a few by over half. A weak moment can be several times too large, and even a large one may not be real."], "caution": "Some of these results are doubtful; see the notes after them.", "structure": {"cell": {"a": 3.927, "c": 6.223}, "sites": [["Mn", "1a", 0, 0, 0], ["Mn", "1d", 0.5, 0.5, 0.5], ["Ni", "4i", 0, 0.5, 0.2485], ["Ga", "1b", 0, 0, 0.5], ["Al", "1c", 0.5, 0.5, 0]], "relaxed_in": "r²SCAN", "starting_structure": "a calculated one from the Open Quantum Materials Database"}, "values": {"magnetic_order": "ferromagnetic", "kind_of_order_is_decided_in_this_method": true, "net_moment_μB_per_formula_unit": 9.64, "magnetisation_T": 1.17, "site_moments_μB": {"Mn1": 3.59, "Mn2": 3.67, "Ni": 0.63, "Ga": -0.03, "Al": -0.05}, "spin_polarisation_at_fermi_level_percent": -10, "list_of_orders": [{"order": "parallel spins", "energy_meV_per_magnetic_atom": 0}, {"order": "spins opposed in none of the Mn1–Mn1 pairs at 3.90 Å, none of the Mn2–Mn2 pairs at 3.90 Å, half of the Mn1–Mn2 pairs at 4.18 Å and all of the Mn1–Mn1 pairs at 6.29 Å", "energy_meV_per_magnetic_atom": 37}, {"order": "spins opposed in 1/4 of the Mn1–Mn1 pairs at 3.90 Å, 1/4 of the Mn2–Mn2 pairs at 3.90 Å, 1/4 of the Mn1–Mn2 pairs at 4.18 Å and half of the Mn1–Mn1 pairs at 6.29 Å", "energy_meV_per_magnetic_atom": 38}, {"order": "spins opposed in all of the Mn1–Mn1 pairs at 3.90 Å, none of the Mn2–Mn2 pairs at 3.90 Å, half of the Mn1–Mn2 pairs at 4.18 Å and all of the Mn1–Mn1 pairs at 6.29 Å", "energy_meV_per_magnetic_atom": 53}]}, "ground_state": {"method": "r²SCAN", "program": "dft", "energy_above_hull_meV_per_atom": 0}, "notes_on_the_results": {"notes": ["By their coarse meshes of k-points, the list's energies can be several meV off.", "The polarisation is averaged over about 0.1 eV, and is negative since it favours the minority spin.", "This is the lowest state found from 16 collinear starts. The list's distances and energies, per Mn or Ni atom, are from rougher runs with fewer k-points, on the structure relaxed from parallel spins. With the two compared states relaxed and with the full k-points, the best other state of short period (spins opposed in half of the Mn1–Mn1 pairs at 3.90 Å, half of Mn2–Mn2 at 3.90 Å, half of Mn1–Mn2 at 4.18 Å and all of Mn1–Mn1 at 6.29 Å) lies 55 meV per Mn or Ni atom higher. An order that turns over less often, as with two layers up and two down, or unevenly, as with one spin in four, lies closer to parallel spins, at +37 meV per Mn or Ni atom in the rougher runs, but isn't counted as the best other state. At least one more order whose period is longer than the shortest in its direction lies closer too, and isn't counted either. The list leaves out further states, from +51 up."]}}